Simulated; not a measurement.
{"formula": "La2Hf2O5S2", "space_group": "I4/mmm", "property": "elastic stiffness", "method": {"name": "r²SCAN, from the stresses under strains of about 1% with the atoms relaxed, at 0 K", "program": "dft", "known_error": "In our tests of r²SCAN on semiconductors and insulators without moments, the bulk modulus was typically 6% from the measured one (167 crystals), and the shear modulus 4%, mostly too high (57)."}, "notes": ["The constants are the independent ones, in Voigt's notation, with x along a and y in the plane of a and b.", "The first three moduli are a polycrystal's, as Hill's means of Reuss's and Voigt's bounds, and they give the sound speeds and the Debye temperature. The hydrostatic bulk modulus is a single crystal's, in the limit of zero pressure. The minimum conductivity is Cahill's estimate of what vibrations alone would carry in the same solid fully disordered, at high temperature, and isn't the crystal's.", "An elastically stable crystal can still have unstable vibrations.", "The values leave out spin–orbit coupling.", "The remaining notes are on the crystal's structure and ground state.", "The gap in r²SCAN is typically 20 to 30% too narrow, by our tests."], "values": {"bulk_modulus_GPa": 131, "shear_modulus_GPa": 57.1, "young_modulus_GPa": 150, "poisson_ratio": 0.31, "elastically_stable": true, "elastic_constants_GPa": {"C11": 240, "C12": 74.8, "C13": 92.5, "C33": 182, "C44": 39.4, "C66": 91.0}, "density_g_per_cm3": 6.62, "hydrostatic_bulk_modulus_GPa": 130, "bulk_modulus_bounds_GPa": [130, 131], "shear_modulus_bounds_GPa": [53.5, 60.8], "universal_anisotropy_index": 0.69, "bulk_over_shear_modulus": 2.29, "young_moduli_along_x_y_z_GPa": [189, 189, 127], "linear_compressibilities_along_x_y_z_per_TPa": [2.22, 2.22, 3.24], "longitudinal_sound_speed_km_per_s": 5.59, "transverse_sound_speed_km_per_s": 2.94, "mean_sound_speed_km_per_s": 3.29, "debye_temperature_K": 375, "minimum_lattice_thermal_conductivity_W_per_m_K": 0.94}, "structure": {"cell": {"a": 4.028, "c": 24.096}, "sites": [["La", "4e", 0, 0, 0.33], ["Hf", "4e", 0, 0, 0.0803], ["O", "2a", 0, 0, 0], ["O", "8g", 0, 0.5, 0.1019], ["S", "4e", 0, 0, 0.204]], "relaxed_in": "r²SCAN", "starting_structure": "a calculated one, made by putting other elements into a structure from the Materials Project or the Crystallography Open Database and relaxing it with the learned potential PET-OMat"}, "ground_state": {"method": "r²SCAN", "program": "dft", "energy_above_hull_meV_per_atom": 0, "magnetic_order": "none"}, "run_times": {"this_property": ["r²SCAN relaxation in a fixed cell for the elastic constants, 2 runs (11 atoms, 100 k-points, 6 steps): 15 to 22 s each on 16 vCPUs (AMD EPYC).", "r²SCAN relaxation in a fixed cell for the elastic constants, 3 runs (11 atoms, 100 k-points): from 12 s (2 steps) to 46 s (6 steps) on 4 vCPUs (AMD EPYC), summing to 97 s.", "Together these used 16 vCPU-minutes."]}}